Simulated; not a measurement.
{"formula": "UNi2As2", "space_group": "P4/nmm", "property": "altermagnetism and spin splitting", "method": {"name": "r²SCAN", "program": "dft", "known_error": "Its classing of a given order agreed with a second analysis for all 137 antiferromagnets in our tests, so it is as sure as the calculated order and structure."}, "notes": ["These values belong to the calculated collinear order, which may well not be the real one, and another order would have others.", "The values leave out spin–orbit coupling.", "The remaining notes are on the crystal's structure and ground state.", "A real form can lie above another if it is made at high pressure or temperature. DFT can also misrank two forms, as r²SCAN puts rutile above anatase, and hcp Co above bcc.", "A partly filled 5f shell has several states in r²SCAN, and a calculation can end in one that is up to 0.1 eV per atom above the lowest, with another gap and another ranking of the magnetic orders. In our tests, r²SCAN's volumes for metals with moments on uranium ran from 4% too small to 7% too large.", "The moments on uranium are the spins alone, without the orbital moment, which opposes the spin and is usually as large or larger. The real moments on uranium, and their order, may be quite different, and in many such metals they vanish.", "DFT can miss strong correlation in the 5f bands of uranium, so the real states at the Fermi level may be quite different.", "r²SCAN can give a metal moments that are too large, or that the real one lacks, and can choose the wrong order."], "caution": "The crystal's structure or ground state is in some doubt; see the notes after the results.", "values": {"is_altermagnet": false, "largest_spin_moment_within_a_sphere_μB": 2.43}, "structure": {"origin_choice": 2, "cell": {"a": 4.195, "c": 9.189}, "sites": [["U", "2c", 0.25, 0.25, 0.2471], ["Ni", "2a", 0.75, 0.25, 0], ["Ni", "2c", 0.25, 0.25, 0.6167], ["As", "2b", 0.75, 0.25, 0.5], ["As", "2c", 0.25, 0.25, 0.8701]], "relaxed_in": "r²SCAN", "starting_structure": "a calculated one from the Materials Project"}, "ground_state": {"method": "r²SCAN", "program": "dft", "energy_above_hull_meV_per_atom": 24, "magnetic_order": "antiferromagnetic", "kind_of_order_is_decided_in_this_method": false}, "notes_on_the_results": {"notes": ["In the calculated order, spins are opposed in all of the U–U pairs at 4.19 Å and in half at 5.42 Å. The real crystal's pattern can be another.", "It isn't an altermagnet, since a translation takes one spin's atoms to the other's, which makes the two spins' bands the same at every k-point. None of the orders that were searched is one.", "The remaining notes are on the crystal's structure and ground state.", "The crystal lies 24 meV per atom above another structure of this formula, one built by analogy with a form of ThNi₂P₂, in space group Pnma.", "The magnetic order is undecided, since the lowest states are too close to rank with confidence.", "In its magnetic order, a distortion strains the crystal by up to 0.6%, which is averaged out in the structure that is given.", "Spin–orbit coupling takes the ground state's density of states at the Fermi level from 0.52 to 0.64 per eV per atom."]}}